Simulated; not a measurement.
{"formula": "LaFe12O19", "space_group": "P6_3/mmc", "property": "band gap", "method": {"name": "HSE06, without phonons or spin–orbit coupling", "program": "dft", "known_error": "In our tests on 44 magnetic insulators of 3d metals, HSE06 missed the measured gap, mostly an edge of absorption, by 0.7 eV on average, and was usually too wide."}, "notes": ["The least direct gap is taken within one spin.", "HSE06 can hold up moments and open a false gap in a compound that is really a metal, as many with one d electron or a mixed valence are.", "The remaining notes are on the crystal's structure and ground state.", "r²SCAN+U can choose the wrong magnetic order, or give one to a crystal that really has none."], "caution": "Some of these results are doubtful; see the notes after them.", "structure": {"cell": {"a": 5.913, "c": 22.806}, "sites": [["La", "2c", "1/3", "2/3", 0.25], ["Fe", "2a", 0, 0, 0], ["Fe", "2b", 0, 0, 0.25], ["Fe", "4f", "1/3", "2/3", 0.5279], ["Fe", "4f", "1/3", "2/3", 0.6897], ["Fe", "12k", 0.1676, 0.3352, 0.1087], ["O", "4e", 0, 0, 0.1539], ["O", "4f", "1/3", "2/3", 0.0563], ["O", "6h", 0.8182, 0.6364, 0.25], ["O", "12k", 0.1611, 0.3222, 0.5561], ["O", "12k", 0.4899, 0.9798, 0.1558]], "relaxed_in": "r²SCAN+U (U = 2.5 eV on Fe)", "starting_structure": "a calculated one from the Materials Project"}, "values": {"band_gap_eV": 0.98, "gap_type": "indirect", "valence_top_at": "K", "conduction_bottom_at": "Γ", "least_direct_gap_eV": 1.16, "least_direct_gap_at": "Γ", "sizes_of_the_largest_moments_within_atomic_spheres_μB": {"Fe": 3.98, "O": 0.39}}, "ground_state": {"method": "r²SCAN+U", "program": "dft", "energy_above_hull_meV_per_atom": 24, "band_gap_eV": 0.53, "magnetic_order": "ferrimagnetic"}, "notes_on_the_results": {"notes": ["Those differ slightly, which adds to the error of any difference between the runs, and can by itself fail a check.", "Both edges belong to the minority spin.", "HSE06's state is the lower of two that were found with the d or f orbitals filled differently, by 18 meV per atom."]}, "run_times": {"this_property": ["HSE06 single point (64 atoms, 9 k-points, spin-polarised): 8.6 min on 32 vCPUs (AMD EPYC).", "PBEsol+U single point, 2 runs (64 atoms, 9 k-points, spin-polarised): 30 to 33 s each on 4 vCPUs (AMD EPYC).", "PBEsol+U search for the lowest filling of the orbitals (64 atoms, 9 k-points, spin-polarised, light settings): 10 min on 16 vCPUs (AMD EPYC).", "HSE06 single point (64 atoms, 9 k-points, spin-polarised): 79 s on 32 vCPUs (AMD EPYC).", "Together these used 8.0 vCPU-hours."]}}